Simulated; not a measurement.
{"formula": "La6MoO12", "space_group": "R-3", "property": "point defect", "of": {"defect": "Cr on Mo's site"}, "method": {"name": "r²SCAN supercell at one k-point, searched from several starting structures in PBEsol, corrected for its size, and set against HSE06's band edges", "program": "VASP 6.6.1, with our DFT code for the band edges and the permittivity, and pydefect 0.10.1 for the correction", "known_error": "Twenty-nine levels of Ti to Cu, nearly all in tetrahedral semiconductors, were 0.2 eV from measured ones on average, but both in gaps of over 3.5 eV were 0.8 too high; formation energies were 0.5 eV off for Schottky and Frenkel pairs, nearly all in halides, and a like calculation of neutral oxygen vacancies was 0.8 eV off."}, "notes": ["Charges from +4 to −4 were calculated, in a supercell of 57 atoms whose images lie 9.9 Å apart. There, at one mean-value k-point, away from Γ, VASP relaxed 54 defect structures with PBEsol, and then, with r²SCAN, the best at each charge that the defect held. A relaxation stops, often at its first step in the second functional, once it is predicted to gain under 4 meV more in the first or 8 meV in the second, and that gain is counted. One that runs out of steps may have up to 50 meV left. The size correction (after Kumagai and Oba) uses a static permittivity of 22 to 36 by axis.", "An electron that might trap itself beside it wasn't sought. This Cr has no valence electron left to give once the defect's charge is 0, so at +2 the further holes are on the host's atoms. Only the nearest neighbours are listed, so longer bonds may be left out.", "The remaining notes are on the crystal's structure and ground state.", "The gap in r²SCAN is typically 20 to 30% too narrow, by our tests."], "caution": "Some of these results are doubtful; see the notes after them.", "values": {"stable_charges": null, "transition_levels": null, "formation_energy_with_fermi_level_at_valence_band_top_eV": null, "formation_energy_with_fermi_level_in_mid_gap_eV": null}, "structure": {"cell": {"a": 10.294, "c": 9.939}, "sites": [["La", "18f", 0.0482, 0.2566, 0.6486], ["Mo", "3a", 0, 0, 0], ["O", "18f", 0.0375, 0.2277, 0.4046], ["O", "18f", 0.0403, 0.1754, 0.8939]], "relaxed_in": "r²SCAN", "starting_structure": "a calculated one from the Alexandria database"}, "ground_state": {"method": "r²SCAN", "program": "our DFT code", "energy_above_hull_meV_per_atom": 8, "magnetic_order": "none"}, "notes_on_the_results": {"notes": ["The band edges are HSE06's, by our DFT code, 3.7 eV apart. Aligned by the mean electrostatic potential, HSE06's valence-band top lies 0.66 eV below r²SCAN's, and its conduction-band bottom 0.29 eV above r²SCAN's, whose gap is 2.78 eV with the supercell's settings. Unless it is said below, a deep level stays put while those edges move, so its depth changes by that edge's shift.", "The defect's levels aren't settled, since at a charge of −4 a run didn't finish or didn't settle.", "The study goes on without counting those runs of the defect, so none of the numbers below is settled. That leaves no calculated state at a charge of −4, though one there may be stable. It may lie far lower, so any formation energy below may be far too high, and any charge beyond those that were calculated is a guess. As the Fermi level rises through the gap, the defect's charge goes from +3 to +2, then 0, then −1, then −2, then −3. (+3/+2) lies 0.59 eV above the valence-band top and 3.13 eV below the conduction-band bottom. (+2/0) lies 1.19 eV above the valence-band top and 2.53 eV below the conduction-band bottom. It takes more than one electron at once (negative U), and there the charge +1 lies 0.23 eV higher with its hole self-trapped (and its self-interaction taken out). (0/−1) lies 1.84 eV above the valence-band top and 1.88 eV below the conduction-band bottom. (−1/−2) lies 2.14 eV above the valence-band top and 1.58 eV below the conduction-band bottom. (−2/−3) lies 2.53 eV above the valence-band top and 1.19 eV below the conduction-band bottom.", "At a charge of 0, it has 5 O at 1.70 to 1.83 Å, where Mo had 6 O at 1.95 Å (of which 1 O is now 2.93 Å away), and lies 0.4 Å off the site. At a charge of −1, with one unpaired electron and 87% of the atoms' spin on one Cr, it has 5 O at 1.69 to 1.89 Å, where Mo had 6 O at 1.95 Å (of which 1 O is now 2.91 Å away), and lies 0.4 Å off the site. At a charge of +2, it has 5 O at 1.68 to 2.00 Å, where Mo had 6 O at 1.95 Å (of which 1 O is now 2.55 Å away), and lies 0.5 Å off the site, and one O atom has moved 1.1 Å off its site, and two O have formed a bond of 1.47 Å. At a charge of −2, with two unpaired electrons and 93% of the atoms' spin on one Cr, it has 6 O at 1.95 to 2.11 Å, where Mo had 6 O at 1.95 Å. At a charge of −3, with three unpaired electrons and 99% of the atoms' spin on one Cr, it has 6 O at 2.08 to 2.12 Å, where Mo had 6 O at 1.95 Å.", "Formation energy, not settled: 2.13 eV with the Fermi level in mid-gap (−0.83 eV at the valence-band top and −2.50 eV at the conduction-band bottom), under the conditions of growth that favour the defect most, with chemical potentials, counted from the elements at 0 K, of −4.52 eV for Cr and −5.81 eV for Mo, in equilibrium with solid La₂MoO₆ from the Materials Project and solid La₂CrO₆ from the Materials Project. Where the energy is below zero, the defect would form until it had moved the Fermi level. These energies put the crystal 8 meV per atom above its competing phases of other formulas, which is within the functional's error, so it is taken as level with them, which narrows the chemical potentials' range or fixes them.", "At a charge of 0 the defect can capture an electron from the conduction-band bottom, which frees 1.88 eV. Its luminescence isn't settled, since its levels aren't, so these numbers are only for information. The atoms then move, by 1.9 amu^½ Å in mass-weighted distance, and give 0.84 eV to phonons, so the emission peaks at 1.04 eV. Of that relaxation, 0.37 eV is the correction for the cell's size, mostly for the ions' polarisation beyond it. The motion and its forces are only those within the cell. By the forces that set off that motion, the phonons' mean energy is 71 meV, and so the Huang–Rhys factor is 12. That makes the band 0.57 eV wide at half its height in the cold, and 0.61 eV at 300 K. The two states' parabolas cross 0.32 eV up, which is the classical barrier to capture without light. Any error in HSE06's gap passes into these energies.", "At a charge of −3 and −4 at least one starting structure didn't settle, or rearranged the whole cell, and is left out. Where Cr has a partly filled d or f shell, its levels are less sure, since r²SCAN misplaces such a shell. Not every starting structure settled in the search for a distortion that traps a hole at a charge of 0, so a lower state at a charge of +1 may have been missed."]}, "run_times": {"this_property": ["Our DFT code, r²SCAN single point (19 atoms, 54 k-points): 9 s on 4 vCPUs (Intel Xeon 6975P-C).", "Our DFT code, HSE06 single point with band energies (19 atoms, 54 k-points, bands at 2 k-points): 2.5 min on 16 vCPUs (AMD EPYC).", "Our DFT code, r²SCAN single point with band energies (19 atoms, 81 k-points, bands at 4 k-points): 19 s on 4 vCPUs (Intel Xeon Platinum 8488C).", "Our DFT code, r²SCAN DFPT Γ-point phonons, permittivity and Born charges with their ground state (19 atoms, 54 k-points, further k-points of its own for the field's response): 2.0 min on 4 vCPUs (Intel Xeon 6975P-C).", "pydefect, finite-size charge corrections, 65 runs: 1 to 4 s each on 4 vCPUs, summing to 2.8 min.", "Its runs, timed or not, include those on the perfect crystal, and any on an element, but not those behind its hull of competing phases."]}}